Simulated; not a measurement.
{"formula": "Na4ScPa3Te8", "space_group": "R-3m", "property": "altermagnetism and spin splitting", "method": {"name": "r²SCAN+rVV10", "program": "dft", "known_error": "Its classing of a given order agreed with a second analysis for all 137 antiferromagnets in our tests, so it is as sure as the calculated order and structure."}, "notes": ["The values leave out spin–orbit coupling.", "The remaining notes are on the crystal's structure and ground state.", "Few compounds of Pa have been made, so a missing competing phase is likelier than usual.", "A partly filled 5f shell has several states in r²SCAN, and a calculation can end in one that is up to 0.1 eV per atom above the lowest, with another gap and another ranking of the magnetic orders. In our tests, r²SCAN's volumes for metals with moments on uranium, plutonium or americium ran from 6% too small to 15% too large.", "The ground state's band edges weren't searched for again with spin–orbit coupling, so its gap with that may be too wide. The ground state's two gaps alone don't show whether spin–orbit coupling has inverted the bands.", "r²SCAN+rVV10 can choose the wrong magnetic order, or give one to a crystal that really has none."], "caution": "The crystal's structure or ground state is in some doubt; see the notes after the results.", "structure": {"cell": {"a": 8.625, "c": 22.883}, "sites": [["Na", "3a", 0, 0, 0], ["Na", "9e", 0.5, 0, 0], ["Sc", "3b", 0, 0, 0.5], ["Pa", "9d", 0.5, 0, 0.5], ["Te", "6c", 0, 0, 0.2493], ["Te", "18h", 0.1596, 0.8404, 0.5788]], "relaxed_in": "r²SCAN+rVV10", "starting_structure": "a calculated one from the Alexandria database"}, "values": {"is_altermagnet": false, "largest_spin_moment_within_a_sphere_μB": 1.43}, "ground_state": {"method": "r²SCAN+rVV10", "program": "dft", "energy_above_hull_meV_per_atom": 15, "magnetic_order": "antiferromagnetic"}, "notes_on_the_results": {"notes": ["In the calculated order, spins are parallel out to 7.47 Å, and opposed in all of the Pa–Pa pairs at 8.02 Å and in none at 8.62 Å. The real crystal's pattern can be another.", "It isn't an altermagnet, since a translation takes one spin's atoms to the other's, which makes the two spins' bands the same at every k-point. None of the orders that were searched is one.", "The remaining notes are on the crystal's structure and ground state.", "The moments on protactinium are the spins alone, without the orbital moment, which opposes the spin and is usually as large or larger. The real moments on protactinium, and their order, may be quite different, and in many such metals they vanish.", "In r²SCAN+rVV10, a gap as narrow as this crystal's is often half the real one, or less."]}}